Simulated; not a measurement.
{"formula": "CoSeO4·5H2O", "space_group": "P-1", "property": "refractive index and optical absorption", "method": {"name": "r²SCAN+U+rVV10 by independent particles, moved to HSE06's gap, without excitons, local fields, phonons or spin–orbit coupling", "program": "dft", "known_error": "We have no test on magnets, and in our tests on 54 other crystals with direct gaps over 1.2 eV, it missed the refractive index measured below the gap by 3% on average."}, "notes": ["In a magnet one shift for all transitions is crude, and those within an ion's own shell, which colour many such crystals, are missing. Local fields would lower the index and the absorption most for light polarised perpendicular to its chains.", "The onsets share the error of HSE06's gap. In our tests on 44 magnetic insulators of 3d metals, HSE06 missed the measured gap, mostly an edge of absorption, by 0.7 eV on average, and was usually too wide.", "The remaining notes are on the crystal's structure and ground state.", "In our tests on oxides, the gap in r²SCAN with a U missed measured ones by 0.5 eV on average, and was about as often too wide as too narrow.", "r²SCAN+U+rVV10 can choose the wrong magnetic order, or give one to a crystal that really has none."], "caution": "Some of these results are doubtful; see the notes after them.", "values": {"refractive_index_at_long_wavelengths": 1.6, "electronic_permittivity": 2.56, "refractive_index_at_589_nm": 1.62, "refractive_index_at_589_nm_by_polarisation": {"at 30° from c": 1.61, "at 51° from a": 1.62, "at 48° from b": 1.63}, "birefringence_at_long_wavelengths": 0.017, "birefringence_at_589_nm": 0.018, "abbe_number": 54, "onset_of_direct_absorption_at_1_per_μm_eV": 5.43, "onset_above_band_gap_eV": 0.96, "onset_of_direct_absorption_at_10_per_μm_eV": 6.39, "direct_absorption_at_589_nm_per_μm": 0, "efficiency_of_an_ideal_solar_cell_0.5_μm_thick_by_direct_absorption_percent": 0.0}, "structure": {"cell": {"a": 6.16, "b": 6.263, "c": 10.449, "alpha": 76.25, "beta": 81.85, "gamma": 70.98}, "sites": [["Co", "1a", 0, 0, 0], ["Co", "1g", 0, 0.5, 0.5], ["H", "2i", 0.109, 0.1583, 0.709], ["H", "2i", 0.1052, 0.3138, 0.0949], ["H", "2i", 0.1681, 0.6217, 0.8865], ["H", "2i", 0.2244, 0.7889, 0.5108], ["H", "2i", 0.2694, 0.9393, 0.298], ["H", "2i", 0.2451, 0.6087, 0.6475], ["H", "2i", 0.3015, 0.1062, 0.3772], ["H", "2i", 0.3453, 0.1596, 0.6293], ["H", "2i", 0.3497, 0.1743, 0.8711], ["H", "2i", 0.4399, 0.898, 0.8945], ["Se", "2i", 0.3569, 0.5279, 0.2109], ["O", "2i", 0.0279, 0.7321, 0.9163], ["O", "2i", 0.1451, 0.6922, 0.5754], ["O", "2i", 0.1753, 0.7909, 0.1733], ["O", "2i", 0.1796, 0.1961, 0.6209], ["O", "2i", 0.2922, 0.4109, 0.3646], ["O", "2i", 0.3055, 0.0328, 0.9018], ["O", "2i", 0.3523, 0.3645, 0.1104], ["O", "2i", 0.3476, 0.9436, 0.3715], ["O", "2i", 0.3822, 0.4479, 0.7967]], "relaxed_in": "r²SCAN+U+rVV10 (U = 2.3 eV on Co)", "starting_structure": "a calculated one from the Materials Project"}, "ground_state": {"method": "r²SCAN+U+rVV10", "program": "dft", "energy_above_hull_meV_per_atom": 0, "magnetic_order": "ferromagnetic", "kind_of_order_is_decided_in_this_method": false}, "notes_on_the_results": {"notes": ["Every transition is moved up by 1.00 eV, which makes the least direct gap 4.52 eV, as in HSE06. The band gap in HSE06 is 4.47 eV, and without phonons nothing is absorbed between the two.", "The transition across r²SCAN+U+rVV10's least direct gap, at Γ, is forbidden or nearly so: its Kane energy 2|p|²/m is under 0.01 eV. The first transition at that point whose mean Kane energy is 1 eV or more lies 2.05 eV higher.", "Direct absorption that is under 1 per μm, but can still matter in a thick piece, begins at the least direct gap of 4.52 eV.", "Some polarisation reaches 1 per μm at 4.99 eV, but from 5.09 to 5.29 eV none does, and only at 6.19 eV do they all.", "Up to 12 eV, the mean ε₂, smoothed, has peaks of 1.6 at 7.8 eV, 2.2 at 10.0 eV and 2.2 at 11.4 eV.", "A weaker band lies below the main absorption, and the onset at 1 per μm may be either's.", "The remaining notes are on the crystal's structure and ground state.", "The magnetic order is undecided, since the lowest states are too close to rank with confidence."]}, "run_times": {"this_property": ["HSE06 single point with band energies (42 atoms, 18 k-points, bands at 2 k-points, spin-polarised): 5.5 min on 16 vCPUs (AMD EPYC).", "r²SCAN+U+rVV10 single point with independent-particle optics, 2 runs (42 atoms, 108 k-points, spin-polarised): 2.5 min (1 k-point for the optics, 72 empty bands) and 16 min (105 empty bands) on 16 vCPUs (AMD EPYC).", "Together these used 6.4 vCPU-hours."]}}